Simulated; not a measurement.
{"material": "amorphous Al₈₀Sc₂₀ oxynitride with 35% N", "nominal_atomic_percent": {"Al": 35.14, "N": 19.63, "O": 36.45, "Sc": 8.79}, "how_its_cells_were_made": "The learned potential PET-MAD-S 1.6 cooled 6 melts of about 99 atoms (starting temperature 3400 to 3900 K) at 75 to 86 K/ps, with its pressure corrected to DFT's, to 45% of their starting temperature, and then to 300 K in a few ps. VASP, in r²SCAN+rVV10 without spin, then relaxed each glass's atoms and volume at 0 K. Springs kept the hot anions from pairing. So fast a quench leaves more disorder than a real glass has, and the composition may really crystallise or unmix.", "cell": "Number 3 of 6. One cell's values scatter about the glass's.", "atoms_in_the_cell": {"Al": 34, "N": 19, "O": 36, "Sc": 9}, "structure": {"method": "A learned potential's quench, last relaxed in r²SCAN+rVV10 by our DFT code.", "cubic_cell_side_angstrom": 10.38, "positions_angstrom": {"Al": [[9.6, 0.86, 0.46], [2.52, 3.29, 1.6], [5.53, 4.19, 1.97], [4.65, 3.73, 4.77], [0.2, 5.21, 0.2], [9.76, 6.7, 5.1], [9.39, 7.27, 7.6], [4.12, 6.6, 3.56], [10.32, 0.18, 3.46], [5.73, 6.93, 1.13], [2.19, 7.78, 8.41], [7.43, 2.8, 5.45], [4.01, 5.8, 6.72], [7.99, 3.71, 10.33], [1.89, 4.84, 4.47], [5.94, 3.53, 7.86], [5.13, 9.6, 2.87], [6.42, 6.23, 8.6], [7.82, 9.95, 4.77], [6.3, 8.33, 6.94], [0.97, 5.02, 7.35], [8.08, 9.19, 9.13], [7.99, 1.63, 8.31], [8.8, 4.44, 7.69], [4.87, 9.3, 10.09], [3.68, 10.09, 7.96], [0.99, 7.37, 2.82], [7.63, 9.18, 1.31], [3.0, 7.73, 0.93], [0.2, 8.36, 0.13], [2.83, 1.35, 3.63], [2.39, 0.4, 0.47], [8.85, 6.26, 1.91], [2.36, 2.47, 6.67]], "N": [[7.61, 7.66, 8.22], [9.6, 5.7, 6.61], [9.32, 1.22, 2.23], [10.26, 4.68, 8.85], [0.11, 6.84, 1.23], [9.07, 4.59, 1.19], [2.86, 1.55, 1.82], [7.17, 9.47, 3.06], [3.67, 5.34, 4.91], [3.87, 0.43, 9.74], [4.66, 8.45, 1.32], [7.27, 4.6, 8.72], [8.62, 3.11, 4.1], [8.55, 2.74, 6.92], [0.29, 8.06, 8.68], [5.54, 5.88, 2.6], [5.79, 3.24, 6.07], [8.92, 2.2, 9.78], [9.12, 9.46, 0.29]], "O": [[5.41, 3.11, 3.33], [5.46, 6.76, 7.03], [9.43, 0.23, 5.06], [6.89, 1.08, 4.91], [9.88, 8.19, 6.08], [7.47, 7.34, 1.39], [2.2, 3.63, 8.07], [5.71, 0.7, 1.78], [5.35, 6.2, 10.0], [0.83, 1.54, 7.13], [3.56, 1.29, 7.14], [1.84, 9.05, 0.65], [0.89, 1.01, 10.18], [5.29, 9.78, 7.03], [4.92, 8.08, 4.03], [1.64, 3.95, 2.98], [8.55, 10.37, 7.92], [2.46, 6.63, 10.01], [4.1, 3.85, 0.86], [6.68, 3.17, 1.07], [2.19, 9.3, 7.32], [7.26, 8.47, 5.5], [2.38, 6.25, 7.38], [4.53, 4.62, 8.0], [4.15, 0.22, 4.03], [2.7, 6.97, 2.52], [1.13, 1.32, 4.13], [0.47, 8.95, 3.2], [3.91, 8.41, 8.86], [1.2, 3.89, 5.83], [6.23, 2.01, 8.75], [8.7, 6.58, 3.67], [3.31, 2.53, 4.99], [0.89, 6.29, 4.27], [1.53, 3.95, 0.31], [6.63, 9.5, 10.13]], "Sc": [[3.29, 4.88, 9.55], [6.84, 7.48, 3.76], [0.25, 9.78, 7.07], [10.07, 2.25, 5.53], [7.22, 1.69, 2.79], [0.57, 2.65, 9.04], [5.05, 1.8, 0.31], [4.97, 1.03, 5.75], [9.9, 3.22, 2.61]]}}, "density": {"method": "The volume that VASP's r²SCAN+rVV10 gave after the learned potential's quench.", "known_error": "It was 4% from the measured density (root mean square) in 45 oxide glasses and dense films.", "g_per_cm3": 3.21}, "thermal_conductivity": {"method": "Calculated by the harmonic theory of Allen and Feldman, in r²SCAN+rVV10 without spin, by our plane-wave PAW DFT code. That relaxed the cell's atoms again at its volume, to 0.003 eV/Å, and found its force constants by perturbation theory, at 500 eV and Γ. They were interpolated to 4×4×4 wavevectors, with the long-ranged forces of the Born charges. A mode's diffusivity sums its couplings to the others by the heat flux, and we gave that sum's delta function a Gaussian's standard deviation of 1.5 meV, which is four spacings of the lower half of the modes. The modes have Bose–Einstein statistics, and the structure is frozen at every temperature. Anharmonicity, the long free paths of sound waves, any electrons' heat and a film's interfaces are left out.", "known_error": "It usually reads low, and it failed its check on films. For about 55 bulk oxide glasses at room temperature, it gave a median 0.8 of the measured value, and 0.65 to 1.1 for eight in ten. About a quarter of those were measured as diffusivities, which we multiplied by our own heat capacities. For 19 oxide and nitride films the median was 0.8 too, but that range was 0.5 to 1.6, and it predicted the changes between one laboratory's films no better than assuming none. In–Zn and In–Ga–Zn oxides read 0.45 to 0.75, and no oxide of Hf or Zr could be checked. Other temperatures are nearly unchecked, and the cold values can be much lower still, as Si₃N₄'s was at 100 K.", "cautions": ["Some of these results are doubtful; see the notes after them."], "at_300_k_w_per_m_k": 1.41, "along_x_y_and_z_at_300_k_w_per_m_k": [1.5, 1.34, 1.38], "by_temperature_w_per_m_k": {"100 K": 0.547, "150 K": 0.866, "200 K": 1.11, "250 K": 1.28, "300 K": 1.41, "400 K": 1.57, "500 K": 1.66, "600 K": 1.72}, "notes_on_the_results": {"cautions": ["In this cell, halving or doubling the Gaussian changes the value at 100 K by 13%."]}}, "dielectric_response": {"method": "Perturbation theory in r²SCAN+rVV10 by our DFT code, on a shifted 2×2×2 mesh, with the ions' part from the harmonic modes at Γ. One soft mode can dominate that part in a cell.", "known_error": "These weren't themselves checked against measurements. In 356 oxide cells both constants were a median 2% above those of a method in VASP, whose static constant erred by about 25% against measured oxides. That one was 1.6 to 1.8 times too high for five of nine films with much La or Zr, and only 0.4 to 0.6 of the four highest measured constants, those of Nb₂O₅, SrTa₂O₆, LaLuO₃ and a bismuth borate.", "electronic_dielectric_constant": 3.68, "static_dielectric_constant": 11.2, "mean_born_charges_e": {"Al": 2.66, "N": -2.4, "O": -2.11, "Sc": 3.46}}, "run_times": ["r²SCAN+rVV10 relaxation, perturbation theory with a field and Allen–Feldman sums in our DFT code (98 atoms): 388 s on 16 vCPUs (AMD EPYC)."]}